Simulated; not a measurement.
{"formula": "Ca28Ga11", "space_group": "Imm2", "property": "orbital make-up of the electronic states", "method": {"name": "r²SCAN, with Löwdin's projections of the states", "program": "our DFT code", "known_error": "In our tests on 61 crystals, our DFT code and VASP agreed within 0.05 eV on a centre and 1 point on a share nine times in ten, but another choice of orbitals often changes a share by 10 to 60% of itself, and typically moves a centre by 0.1 eV, or by 0.3 for an early metal's d and 0.7 for a metal's p."}, "notes": ["Our DFT code projects the states on free atoms' orbitals, made orthogonal by Löwdin's method, and our own script averages over energy, so counts and shares are approximate."], "caution": "Some of these results are doubtful; see the notes after them.", "values": {"filled_shells": null, "shares_at_the_fermi_level_percent": null}, "structure": {"cell": {"a": 5.285, "b": 61.125, "c": 7.4}, "sites": [["Ca", "2a", 0, 0, 0], ["Ca", "2b", 0, 0.5, 0.1863], ["Ca", "4d", 0, 0.0434, 0.6151], ["Ca", "4d", 0, 0.0597, 0.0693], ["Ca", "4d", 0, 0.1174, 0.7683], ["Ca", "4d", 0, 0.137, 0.2132], ["Ca", "4d", 0, 0.1759, 0.8311], ["Ca", "4d", 0, 0.224, 0.2207], ["Ca", "4d", 0, 0.2379, 0.756], ["Ca", "4d", 0, 0.2941, 0.0771], ["Ca", "4d", 0, 0.3177, 0.6462], ["Ca", "4d", 0, 0.3528, 0.0339], ["Ca", "4d", 0, 0.4034, 0.6569], ["Ca", "4d", 0, 0.4172, 0.1283], ["Ca", "4d", 0, 0.4704, 0.7802], ["Ga", "2a", 0, 0, 0.4082], ["Ga", "4d", 0, 0.0908, 0.4034], ["Ga", "4d", 0, 0.18, 0.4236], ["Ga", "4d", 0, 0.273, 0.4595], ["Ga", "4d", 0, 0.3605, 0.4389], ["Ga", "4d", 0, 0.4567, 0.3837]], "relaxed_in": "r²SCAN", "starting_structure": "a calculated one from the Materials Project"}, "ground_state": {"method": "r²SCAN", "program": "our DFT code", "energy_above_hull_meV_per_atom": 0, "magnetic_order": "ferromagnetic", "kind_of_order_is_decided_in_this_method": false}, "notes_on_the_results": {"notes": ["A run for this analysis departs from the ground state's: a moment differs by 0.77 μB. So one of the two isn't converged, or they are in different states. For that reason its figures, which follow, don't count as the crystal's values. Filled states per atom, of the shells that this analysis covers, with their centre, and in brackets their mean energies around the 10% and the 90% mark: Ga 4s, 1.6 electrons at −5.75 eV (−6.20 to −3.69); Ga 4p, 3.9 electrons at −1.06 eV (−2.32 to −0.37). Energies are from the Fermi level, and states are counted down to −17 eV. A shell may have gaps between its marks, and a little weight in a distant band can pull either one far out.", "A run for this analysis departs from the ground state's: a moment differs by 0.77 μB. So one of the two isn't converged, or they are in different states. For that reason its figures, which follow, don't count as the crystal's values. States at the Fermi level, per eV and per atom of each element: Ca 3d 0.131, Ga 4s 0.002 and Ga 4p 0.102. So the states there are 57% Ca 3d, 18% Ga 4p and 25% in other orbitals. The d shell of Ca is wide enough to take in part of its neighbours' states, so its share can be too high. All the states, of both spins, per eV and atom: 0.164 at the Fermi level. Below it they average 0.234 over 0.3 eV and 0.734 over 1.5 eV, and above it 0.338 and 0.716. Within 1.5 eV of the Fermi level, and averaged over about 0.1 eV, that density is highest (1.51) at −0.50 eV, and stays above half of that from −0.88 to −0.28 eV. It is lowest (0.13) at −0.10 eV.", "The remaining notes are on the crystal's structure and ground state.", "The magnetic order is undecided, since no order with opposed spins was tried. DFT often gives a metal weak moments that the real one lacks, so this one's may not be real."]}, "run_times": {"this_property": ["Our DFT code, r²SCAN single point with density of states, 8 runs (39 atoms, 13×13×13 k-mesh for the density of states, spin-polarised): from 70 min (7×7×7 k-mesh) to 4.7 h (10×10×10 k-mesh) on 32 vCPUs, summing to 18 h.", "Of these, the runs added for the analysis of the shells (methods run: r²SCAN) used 379 vCPU-hours.", "Of these, the runs added for the analysis of the Fermi level (methods run: r²SCAN) used 206 vCPU-hours.", "A calculation may also rest on runs that weren't added for it."]}}